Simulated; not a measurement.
{"formula": "KSH", "space_group": "P2_1/m", "property": "effective masses", "method": {"name": "r²SCAN without spin–orbit coupling or phonons, as the bare bands' conductivity masses, averaged over each edge's carriers at 300 K", "program": "The DFT code and BoltzTraP2 26.3.1", "known_error": "In our tests against HSE06 with spin–orbit coupling, r²SCAN's mean masses were 8% off for the electrons of 12 semiconductors and 13% off for the holes of nine, which were mostly too light."}, "notes": ["A carrier's mass is the harmonic mean over directions.", "The distance to the next band is the least at one k-point, among the states within 0.1 eV of the edge.", "The remaining notes are on the crystal's structure and ground state.", "The gap in r²SCAN is typically 20 to 30% too narrow, by our tests."], "values": {"electron_mass_mₑ": 0.44, "electron_masses_by_direction_mₑ": {"at 13° from [101]": 0.54, "across that direction": 0.4}, "electron_density_of_states_mass_mₑ": 0.43, "effective_density_of_conduction_states_at_300_K_per_cm3": 7.1e+18, "conduction_bottom_at": "Γ", "distance_to_the_next_conduction_band_eV": 0.42, "hole_mass_mₑ": 2.0, "hole_masses_by_direction_mₑ": {"along b": 1.7, "at 14° from [101]": 2.2, "at 9° from [10−1]": 2.3}, "hole_density_of_states_mass_mₑ": 2.4, "effective_density_of_valence_states_at_300_K_per_cm3": 9.4e+19, "valence_top_at": "Γ", "distance_to_the_next_valence_band_eV": 0.0}, "structure": {"cell": {"a": 4.363, "b": 4.921, "c": 6.588, "beta": 100.96}, "sites": [["K", "2e", 0.2351, 0.25, 0.2622], ["H", "2e", 0.5276, 0.25, 0.8962], ["S", "2e", 0.2578, 0.25, 0.7578]], "relaxed_in": "r²SCAN", "starting_structure": "a calculated one from the Materials Project"}, "ground_state": {"method": "r²SCAN", "program": "dft", "energy_above_hull_meV_per_atom": 0, "magnetic_order": "none"}, "run_times": {"this_property": ["r²SCAN single point with band energies, 3 runs (6 atoms, 72 k-points): from 10 s (bands at 209 k-points) to 12 s (bands at 256 k-points) on 4 vCPUs (AMD EPYC), summing to 34 s.", "r²SCAN single point with band energies, 2 runs (6 atoms, 72 k-points, bands at 320 k-points): 3 to 4 s each on 16 vCPUs (AMD EPYC).", "BoltzTraP2, band interpolation and Boltzmann transport (6 atoms, 6 bands, 564 irreducible k-points): 12 s on 4 vCPUs (AMD EPYC).", "Together these used 4.9 vCPU-minutes."]}}